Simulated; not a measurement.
{"formula": "KY3F10", "space_group": "Fm-3m", "property": "point defect", "of": {"defect": "K vacancy"}, "method": {"name": "r²SCAN supercell at one k-point, searched from several starting structures in PBEsol, corrected for its size, and set against HSE06's band edges", "program": "VASP 6.6.1, with our DFT code for the band edges and the permittivity, and pydefect 0.10.1 for the correction"}, "notes": ["Charges from +1 to −1 were calculated, in a supercell of 112 atoms whose images lie 11.5 Å apart. There, at one mean-value k-point, away from Γ, VASP relaxed six defect structures with PBEsol, and then, with r²SCAN, the best at each charge that the defect held. A relaxation stops, often at its first step in the second functional, once it is predicted to gain under 4 meV more in the first or 8 meV in the second, and that gain is counted. One that runs out of steps may have up to 50 meV left. The size correction (after Kumagai and Oba) uses a static permittivity of 9.4.", "The remaining notes are on the crystal's structure and ground state.", "The gap of a halide in r²SCAN is typically 25 to 35% too narrow, by our tests."], "caution": "Some of these results are doubtful; see the notes after them.", "structure": {"cell": {"a": 11.54}, "sites": [["K", "8c", 0.25, 0.25, 0.25], ["Y", "24e", 0.2599, 0, 0], ["F", "32f", 0.3879, 0.3879, 0.3879], ["F", "48h", 0, 0.1659, 0.1659]], "relaxed_in": "r²SCAN", "starting_structure": "a measured one from the Crystallography Open Database"}, "values": {"stable_charges": null, "transition_levels": null, "formation_energy_with_fermi_level_at_valence_band_top_eV": null, "formation_energy_with_fermi_level_in_mid_gap_eV": null}, "ground_state": {"method": "r²SCAN", "program": "our DFT code", "energy_above_hull_meV_per_atom": 0, "magnetic_order": "none"}, "notes_on_the_results": {"notes": ["The band edges are HSE06's, by our DFT code, 9.2 eV apart. Aligned by the mean electrostatic potential, HSE06's valence-band top lies 1.06 eV below r²SCAN's, and its conduction-band bottom 0.46 eV above r²SCAN's, whose gap is 7.64 eV with the supercell's settings. Unless it is said below, a deep level stays put while those edges move, so its depth changes by that edge's shift.", "The defect's levels aren't settled, since at a charge of +1 a run didn't finish or didn't settle.", "The study goes on without counting those runs of the defect, so none of the numbers below is settled. That leaves no calculated state at a charge of +1, though one there may be stable. It may lie far lower, so any formation energy below may be far too high, and any charge beyond those that were calculated is a guess. As the Fermi level rises through the gap, the defect's charge goes from 0 to −1. (0/−1) lies 2.33 eV above the valence-band top and 6.83 eV below the conduction-band bottom: its hole traps itself on a pair of F that were 2.76 Å apart. That comes from the closed shell's own orbital, counted from the band edge, which avoids the self-interaction that spreads such a carrier. This level moves with that edge, so HSE06's shift is no part of its depth.", "At a charge of −1, its 16 nearest F (at first 2.76 to 3.19 Å away) move about 0.05 Å outwards. At a charge of 0 the defect has the trapped hole. It is shared by two F, which close from 2.76 to 1.99 Å and hold 48% of its orbital each.", "Formation energy, not settled: −0.83 eV with the Fermi level in mid-gap (1.42 eV at the valence-band top and −5.41 eV at the conduction-band bottom), under the conditions of growth that favour the defect most, with a chemical potential, counted from the element at 0 K, of −5.29 eV for K, in equilibrium with F₂ gas at 1000 K and 1 bar and solid YF₃ from the Materials Project. Under the conditions that favour it least, it costs 4.98 eV more. Where the energy is below zero, the defect would form until it had moved the Fermi level.", "At a charge of 0 the defect can capture an electron from the conduction-band bottom, which frees 6.83 eV. Its luminescence isn't settled, since its levels aren't, so these numbers are only for information. The atoms then move, by 4.6 amu^½ Å in mass-weighted distance, and give 2.67 eV to phonons, so the emission peaks at 4.16 eV. Of that relaxation, 0.52 eV is the correction for the cell's size, mostly for the ions' polarisation beyond it. The motion and its forces are only those within the cell. By the forces that set off that motion, the phonons' mean energy is 52 meV, and so the Huang–Rhys factor is 52. That makes the band 0.87 eV wide at half its height in the cold, and 1.00 eV at 300 K. The two states' parabolas cross 1.6 eV up, which is the classical barrier to capture without light. Any error in HSE06's gap passes into these energies.", "At a charge of +1 at least one starting structure didn't settle, or rearranged the whole cell, and is left out."], "on_the_method": {"known_error": "This sort of defect wasn't checked systematically, but donors' levels deeper than 0.1 eV were 0.4 eV from measured ones on average, and anion vacancies' 0.6 eV; formation energies were 0.5 eV off for Schottky and Frenkel pairs, nearly all in halides, and a like calculation of neutral oxygen vacancies was 0.8 eV off."}}, "run_times": {"this_property": ["Our DFT code, r²SCAN single point (28 atoms, 3×3×3 k-mesh): 7 s on 4 vCPUs (AMD EPYC).", "Our DFT code, HSE06 single point (28 atoms, 16 k-points): 31 s on 16 vCPUs (AMD EPYC).", "Our DFT code, r²SCAN single point with band energies (28 atoms, 4×4×4 k-mesh, bands at 4 k-points): 10 s on 4 vCPUs (AMD EPYC).", "Our DFT code, r²SCAN DFPT Γ-point phonons, permittivity and Born charges with their ground state (28 atoms, 3×3×3 k-mesh, further k-points of its own for the field's response): 38 s on 16 vCPUs (AMD EPYC).", "pydefect, finite-size charge corrections, 9 runs: 2 to 4 s each on 4 vCPUs, summing to 25 s.", "Its runs, timed or not, include those on the perfect crystal, and any on an element, but not those behind its hull of competing phases."]}}